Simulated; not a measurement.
{"formula": "NbCo2", "space_group": "P6_3/mmc", "property": "lattice thermal conductivity", "of": {"temperature_K": 600}, "method": {"name": "the phonons' Boltzmann equation with three-phonon, four-phonon and isotope scattering but none by electrons or spins, and wave-like tunnelling between branches, on forces from r²SCAN", "program": "The DFT code, phono3py 4.13 and FourPhonon 1.3, with our own scripts for the force constants", "known_error": "Our test against measurement left out runs that failed such a check."}, "notes": ["Its metals are perfectly ordered here, and a real alloy of them may not be. The conductivity is the ordered model's. Scattering by disorder is left out, so the disordered alloy's may be several times lower, above all where it mixes unlike masses.", "An element's sites are numbered in the order in which the structure lists them.", "The supercells' electrons are smeared by 0.2 eV, which weakens any anomaly that comes from the Fermi surface.", "Wavevectors q are in the reciprocal axes of the conventional cell.", "The remaining notes are on the crystal's structure and ground state.", "r²SCAN puts the magnetic metals Cr, Fe and Co too low in energy beside many of their compounds, so one that has been made can seem unstable, most of all where that element is among its competing phases.", "r²SCAN can give a metal moments that are too large, or that the real one lacks, and can choose the wrong order."], "caution": "Some of these results are doubtful; see the notes after them.", "values": {"conductivity_W_per_m_K": null}, "structure": {"cell": {"a": 4.792, "c": 7.901}, "sites": [["Nb", "4f", "1/3", "2/3", 0.0598], ["Co", "2a", 0, 0, 0], ["Co", "6h", 0.8309, 0.6618, 0.25]], "relaxed_in": "r²SCAN", "starting_structure": "a calculated one from the Materials Project"}, "ground_state": {"method": "r²SCAN", "program": "dft", "energy_above_hull_meV_per_atom": 17, "magnetic_order": "ferromagnetic"}, "notes_on_the_results": {"notes": ["The conductivity isn't settled, since the fitted force constants miss the cubic forces by 26.3%, where the limit is 25%. That is a failure of the fit, which in a magnet or a metal can come of the electrons changing their state as the atoms move.", "The solution itself came to 4.62 W/(m K), as a mean over directions. That and the figures below may be far off, and count as no values. The force constants were fitted to the forces in 62 randomly displaced supercells, without the long-range forces of Born charges, which need a gap.", "By direction, the solution came to 4.47 W/(m K) in the plane of a and b, and 4.93 along c.", "The forces are those of the ferromagnetic state that was calculated, at 0 K. Heat that the spins carry is left out, and so is their scattering of phonons. That scattering would lower the lattice's part, above all where the spins are disordered. In r²SCAN the crystal has no gap, or one of under 0.1 eV. Heat that electrons carry, which is most of a good metal's, is left out, and so is their scattering of phonons. In our test, InAs, InSb and black phosphorus, whose calculated gaps are under 0.1 eV, came within 13% of their measured conductivities. Cu, TiC and θ-TaN came within 15% of the lattice's part in published calculations that have that scattering, but W was 4 times as high. Al was about 2 to 3.5 times as high as published even without it. TiN, HfN, TaC and NbC, which were checked for their high values, were 4 to 9 times as high as published lattice parts.", "The heat capacity is 3.11 MJ/(m³ K). In displacements as large as classical thermal motion's, the cubic forces are 17% of the harmonic ones. The strongest bonds set that figure, which says little of a loosely held atom. Over all the modes, most of which carry little heat, the phonons' widths are on average 1.6% of their frequencies. Four-phonon collisions make 12% of the scattering of those that carry the heat.", "Half of the heat is carried by phonons below 74 cm⁻¹, and nine tenths below 204, in a spectrum that reaches 332. Half is carried by free paths of over 17 nm, in modes that hold 1.3% of the heat capacity. Half is carried by phonons that are faster than 2.5 km/s, and half by those that live longer than 5.3 ps. These medians follow whichever modes still carry the heat, so more scattering can raise them.", "By frequency, in steps of 25 cm⁻¹ from zero, the shares of the heat are 11, 18, 24, 11, 10, 5, 5, 6, 6 and 2%, with 3% above 250. By branch, counted from the lowest at each wavevector, the first 6 carry 16, 20, 18, 4, 11 and 3%, and the other 30 together 27%.", "These are the 8 modes with the largest shares of the heat on this mesh of 847 wavevectors, each with its number of equivalent wavevectors, its frequency, speed and lifetime, and their joint share: branch 3 at q = (1/11, 0, 1/7), ×12, 50 cm⁻¹, 5.2 km/s, 15 ps, 5.5%; branch 3 at q = (1/11, 0, 0), ×6, 41 cm⁻¹, 5.5 km/s, 16 ps, 4.0%; branch 2 at q = (1/11, 0, 0), ×6, 19 cm⁻¹, 2.6 km/s, 67 ps, 3.8%; branch 3 at q = (0, 0, 1/7), ×2, 33 cm⁻¹, 5.5 km/s, 32 ps, 2.3%; branch 1 at q = (1/11, 0, 1/7), ×12, 24 cm⁻¹, 2.5 km/s, 27 ps, 2.3%; branch 2 at q = (1/11, 0, 1/7), ×12, 28 cm⁻¹, 3.0 km/s, 19 ps, 2.3%; branch 5 at q = (1/11, 0, 2/7), ×12, 75 cm⁻¹, 5.0 km/s, 7.6 ps, 2.1%; branch 1 at q = (1/11, 0, 0), ×6, 19 cm⁻¹, 2.6 km/s, 37 ps, 2.0%. The modes nearest Γ also stand for the longer waves that the mesh misses, so their shares, and those of the lowest frequencies, depend on the mesh.", "It would be 15% higher without four-phonon scattering, the same with one isotope of each element, and 1% lower by relaxation times, which treat every collision as resisting the flow. Tunnelling between modes gives 7% of it, or 0.32 W/(m K), which is left out of the shares of the heat above. Our own correction for the longest sound waves, which phono3py's mesh samples poorly, gives 10% of the conductivity. In grains of 100 nm, whose walls scatter every phonon, it is 3.62 W/(m K), or 78% as much. Of the heat in those grains, tunnelling aside, half is carried below 85 cm⁻¹ and nine tenths below 210, and the lowest three branches carry 45%. With the bulk crystal's tunnelling, the conductivity within such a grain is 3.52 W/(m K) along a, 3.52 along b and 3.82 along c. Tunnelling isn't calculated again for the mean values without four-phonon scattering, with one isotope of each element and in grains, but is held at 0.32 W/(m K).", "By the fitted force constants, the lowest optical mode at Γ is 73 cm⁻¹, moving the atoms mostly perpendicular to c, with 86% of its kinetic energy on Nb and 14% on Co (14% on Co1); and the lowest mode of the waves that double the cell, at A, is 48 cm⁻¹, moving the atoms mostly perpendicular to c, with 54% of its kinetic energy on Nb and 46% on Co (32% on Co2 and 14% on Co1).", "A separate calculation of its harmonic spectrum, by frozen waves, found no imaginary mode at its own wavevectors."]}, "run_times": {"this_property": ["Drawing of randomly displaced supercells: 1 s on 4 vCPUs (Intel Xeon).", "r²SCAN single point, 66 runs (spin-polarised): from 46 s (36 atoms, 25 k-points) to 6.9 min (60 atoms, 60 k-points) on 16 vCPUs (AMD EPYC), summing to 2.5 h.", "phono3py and FourPhonon, phonon Boltzmann transport with three-phonon scattering and randomly sampled four-phonon processes, after a fit of force constants to given forces (12 atoms, 847 three-phonon q-points): 2.4 min on 16 vCPUs (AMD EPYC).", "Together these used 40 vCPU-hours."]}}